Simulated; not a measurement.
{"film": "amorphous InGaZnO₄ of low density (4.75 g/cm³)", "defect": "a doubly ionised oxygen vacancy", "series": "Oxygen vacancies in whole cells of amorphous In–Ga–Zn oxides, from film to film", "method": "Plane-wave PAW DFT in our DFT code, at the one k-point (¼, ¼, ¼) and at the film's own fixed lattice. r²SCAN found the structures, with the middle of a smooth cutoff at 330 eV in the searches and then at 540 eV. HSE06, DD-PBE0 and HISS are single points at those structures, at 510 eV. DD-PBE0 has 1/ε∞ = 0.337 of exact exchange, by the film's calculated ε∞, and HISS is a double range-separated hybrid. An even number of electrons was relaxed without spin, and then tested for a lower magnetic state in r²SCAN, but not in the hybrids. \"HSE06, relaxed\" has each structure converged again in HSE06. The search alone was at the k-point (½, ½, ½). A site is named by the metals about its O in the perfect film. A vacancy's site is the O's place that is left over when all O are matched to those by the least movement. The vacancy was relaxed at every O, and again with each near O halfway into it. Further starts came from a learned potential, which relaxed nine hard shakes at every O, and annealed the 16 lowest sites for 16 ps at up to 900 K. The neutral vacancy was relaxed at every O and about the lowest ionised forms, with metals drawn together, but had no anneal of its own, which may raise the level. A neutral form counts only if it keeps its electrons, though one that gives them to the conduction band may lie lower. A minimum or a hop wasn't kept if its atoms that move over 0.5 Å (16 or more, for a neutral form) form a chain across the cell, and so join their own images. A glass can relax for good when it's disturbed. So at low or limiting minima the defect was undone and the film relaxed, and any gain of over 0.05 eV was added back there, and at each minimum that is nearer to that film than to the first. That test can miss a gain, so a low site may still owe some of its depth to one. It can also find a gain that a form hadn't taken, which puts that form too high. A vacancy's O was put back in its own place and in other holes, 24 of them for the lowest sites. A minimum's chain across the cell was counted from the first film. But once the search had ended, up to two refused minima of charge +2 were tested further, if they lay over 0.05 eV under the lowest and had no chain as counted from a film that had relaxed for good. Each was kept if it stayed that low after more tests for a gain, and also after allowing for its change against plain vacancies in a cell four times as large. A gain that those tests found was also added back at any kept minimum that is nearer to its film than to every earlier one. The table's energies are r²SCAN single points at 540 eV on the search's structures. An O's lowest minimum may also be one that the search for hops came upon, and the low sites were searched hardest. The cell's lowest were relaxed again at 540 eV. A linear fit of ours, of the hybrids' energies to interatomic distances, then picked any further minima of charge +2 that a hybrid might put under the lowest, and up to three of those were converged too. One was passed over if it lay in another relaxed film, or if its own or a neighbour's undoing showed a gain in r²SCAN, or by that fit one of over half its depth in a hybrid. No value is the fit's. A formation energy has the Fermi level at the same method's conduction edge, with the atoms at rest, counts O from ½O₂ and H from ½H₂, and has Kumagai and Oba's correction for a charge's images, as the mean over the cell's converged structures at that charge. The level is the Fermi level at which the lowest forms that were found at the two charges tie, wherever they lie in the cell. It's counted from that edge, so one in the gap is negative. Lengths, charges and harmonic wavenumbers are r²SCAN's. In, Ga and Zn count as bonded to O within 2.65, 2.35 and 2.5 Å, and to H within 2.45, 2.2 and 2.25. A bond to O is broken or made if it passes that by 0.15 Å on both sides.", "film's_making": "The film is modelled by 8 cubic, periodic and stoichiometric cells of 168 atoms, with no surface and no hydrogen of their own. A learned potential cooled each from a melt, at 10 K/ps from 1,900 to 700 K, in a swollen box that it then released, which left it less dense, with wider voids. r²SCAN relaxed the cells to zero pressure, though a cube keeps a shear stress of about 1 GPa, and aged them: it put a vacancy (neutral, and +2) or a proton at each O, or a hydride beside each metal atom, relaxed, undid that and relaxed again, and kept any form that was over 0.04 eV lower with no O–O or metal–metal bond. A wider search can still find lower ones. A sputtered or ALD film isn't made so, and its structure may differ.", "known_errors": "In six cells of different compositions, r²SCAN's search for the ionised vacancy went on with more starts at every O, about 65% more hops and a longer anneal at 1,000 K, which lowered the lowest site in two, by 0.05 and 0.15 eV (2 and 10% of the long-range barrier). None of those cells was of lowered density. A minimum that is nearer to several relaxed films than to the first takes the greatest of their gains, which may be too much. At the search's own sites every method takes r²SCAN's gain, which the lowest has in about a third of the cells. Some of a site's depth in a hybrid may be a gain of the film's that r²SCAN lacks. The remaining tests were of defects at single sites in such films. Forms in five compositions were relaxed again in cells eight times as large, in r²SCAN at the lower cutoff and with no new search. Some bare vacancies then gave their electrons to the band, and fell by 0.4 to 1.5 eV (30% of r²SCAN's gap or more), so the small cell can hold forms that a film wouldn't. They were all three neutral ones whose filled level lay within 0.3 eV of the conduction edge, three of 13 from there to 0.7, and seven of nine at +1 within 0.6, but none of 13 deeper forms. With electrons kept at the defect, 39 levels moved by 0.05 eV (root mean square; 4% of that gap), and 81 formation energies by 0.06, but 20 others, in which more than five atoms move over 0.5 Å, by 0.18 (15%). At the same structures, 16 r²SCAN levels differed in VASP by 0.04 eV, and 40 formation energies by 0.07 (root mean squares; 3 and 5% of the gap). From each method's conduction edge, 29 levels lay on average 0.57 eV higher in r²SCAN than in the RPA with G₀W₀'s edge, and 0.40 higher in HSE06 (19 and 14% of G₀W₀'s gap). DD-PBE0's and HISS's differed from the RPA's by 2 and 5% of it (root mean squares), though their gaps are 17% wider.", "lab_check": "We found no measured thermodynamic level or formation energy of this defect in an amorphous film, so those and their trends with composition are unchecked. In crystalline ZnO, each method makes the vacancy deep, with no stable +1 charge, as is observed. Its filled level's depth there was 32% (1.0 eV) less than its absorption peak's energy in HSE06, which misses our bar of 0.8 eV, and 9 to 11% less in DD-PBE0 and HISS. With no bar set, 53 neutral vacancies' filled levels in amorphous InGaZnO₄ were compared with the mean optical depths of states in two sorts of transistor, which were put down to vacancies only by comparison with DFT. On average HSE06's were 17 and 31% too shallow, DD-PBE0's 36 and 13% too deep, and HISS's within 15%. HSE06's gap of amorphous InGaZnO₄ is 21% under measured ones, and DD-PBE0's and HISS's are 8 to 9% over.", "cell": {"name": "cell 3", "atoms": "In24 Ga24 Zn24 O96", "side_Å": 13.65, "film's_density_g/cm³": 4.75, "defects_per_cm³": "4e+20"}, "table_in_r²SCAN": {"columns": "the O that was taken out and its metals; after a plain relaxation, the O whose place is vacant, the furthest move of an atom in Å and the energy; and the energy of the lowest minimum that was found with the first O's place vacant. Energies are in eV, over the table's lowest.", "rows": ["72 In2Ga 72 0.8 2.65 2.65", "73 GaZn3 73 1.1 0.60 0.47", "74 Ga2Zn 74 1.2 3.70 2.03", "75 InGaZn 75 0.7 2.88 2.88", "76 GaZn2 76 1.7 1.53 1.19", "77 In2Ga 77 1.3 1.55 1.45", "78 In2GaZn 78 1.2 2.19 2.19", "79 InGaZn 79 0.8 2.26 0.54", "80 In2GaZn 80 0.7 2.15 1.89", "81 InGa2 81 1.0 2.39 2.39", "82 In2Ga 82 1.1 2.05 1.92", "83 GaZn2 83 1.2 1.13 1.11", "84 Ga2Zn 84 0.9 2.01 1.45", "85 In2Zn2 85 0.8 1.87 1.35", "86 InGaZn 86 1.4 1.31 1.31", "87 In2Zn 87 1.1 0.99 0.88", "88 In3 88 0.7 0.92 0.82", "89 InGa2 89 1.1 2.31 2.31", "90 In2Zn2 88 1.9 0.92 0.86", "91 InGa2 91 0.6 2.37 1.89", "92 In2Ga 92 1.1 2.11 1.69", "93 In2GaZn 93 0.9 1.22 0.60", "94 In2Zn 94 0.9 2.53 2.53", "95 InGa2 95 1.0 2.79 2.79", "96 InGa2 148 1.7 1.08 0.73", "97 In4 97 0.6 3.02 2.29", "98 In2Ga 98 0.8 1.99 1.81", "99 In3 99 0.9 1.56 1.35", "100 In3 100 0.6 1.71 1.52", "101 Ga3 101 0.8 3.98 3.48", "102 InGaZn 102 1.3 1.25 1.25", "103 In2Zn 103 0.9 2.13 1.77", "104 InZn3 104 1.5 1.33 1.33", "105 InGa2 105 1.2 3.41 3.41", "106 Ga2Zn 106 1.2 2.23 2.22", "107 InGa2 107 1.1 1.34 1.34", "108 InGaZn2 108 1.5 1.83 1.73", "109 InZn2 109 0.7 2.11 2.11", "110 Ga2Zn 110 0.9 2.86 2.86", "111 In2Ga 111 1.3 1.47 1.47", "112 InGa2 112 1.5 2.56 2.56", "113 InGaZn 113 1.4 1.86 1.86", "114 GaZn3 114 1.2 3.44 3.44", "115 InGaZn 115 1.2 2.69 2.69", "116 InGa2 116 1.4 3.18 3.18", "117 InGaZn 117 0.8 2.66 1.03", "118 In2Zn2 118 1.3 1.64 1.37", "119 InZn3 119 1.2 0.97 0.81", "120 InGa2Zn 120 1.2 1.84 1.76", "121 In2GaZn 121 0.9 3.06 2.16", "122 In2Zn 122 0.5 1.91 0.71", "123 In3 123 1.4 0.40 0.00", "124 In2Zn 124 1.2 1.02 0.41", "125 In3 125 1.1 1.36 0.61", "126 InGa2 126 1.5 1.68 1.68", "127 InGa2 127 1.8 1.22 0.37", "128 InGaZn 128 1.4 0.71 0.62", "129 In2Ga 88 2.5 0.91 1.77", "130 In2Zn2 130 0.8 1.22 0.99", "131 In3Zn 131 0.7 2.85 2.00", "132 In2Ga 79 2.2 1.94 3.45", "133 Ga2Zn 133 0.8 1.78 1.60", "134 In3Zn 134 1.4 1.39 1.39", "135 In2Ga 135 1.5 1.72 1.72", "136 GaZn3 136 0.9 2.60 2.60", "137 InGaZn2 137 0.7 3.17 2.96", "138 InGaZn 138 1.1 1.91 1.91", "139 Zn4 139 1.3 1.27 1.27", "140 InGa2 140 0.8 2.86 2.75", "141 InGaZn 141 1.4 2.86 2.86", "142 GaZn2 142 1.1 1.40 1.40", "143 InGaZn 143 0.6 2.93 1.43", "144 InZn3 144 0.9 0.43 0.43", "145 In2GaZn 145 0.5 2.91 2.46", "146 InZn2 146 0.9 1.74 1.17", "147 Ga2Zn 147 0.9 3.06 1.53", "148 In2Ga2 148 0.8 1.64 0.94", "149 InGa2 124 2.4 1.86 none", "150 InGa2 150 1.3 2.13 1.97", "151 InGaZn 151 1.4 1.44 1.16", "152 InGaZn2 152 1.1 1.63 1.52", "153 InZn2 153 1.0 1.07 1.07", "154 Ga2Zn 154 1.4 2.00 1.52", "155 Ga2Zn 126 1.6 1.68 2.78", "156 Ga2Zn 156 0.6 3.07 3.07", "157 In3Zn 157 1.2 1.46 1.41", "158 InZn3 158 0.9 1.83 0.93", "159 InZn2 159 0.7 2.04 2.04", "160 In2Zn 160 0.5 2.44 2.44", "161 Ga2Zn 161 1.0 2.73 1.82", "162 InGa2 162 1.1 1.42 1.37", "163 In2Zn 163 1.5 1.22 1.22", "164 GaZn2 164 0.8 2.37 2.02", "165 Ga2Zn 165 0.8 4.05 4.05", "166 InGaZn 144 2.9 0.43 1.56", "167 InGaZn 167 0.9 1.61 1.61"], "after_a_plain_relaxation": {"mean_eV": 1.97, "standard_deviation_eV": 0.8, "mean_by_metals_eV": {"InZn3": "1.14 at 4 sites", "In3": "1.19 at 5 sites", "In2Zn2": "1.41 at 4 sites", "GaZn2": "1.61 at 4 sites", "InZn2": "1.74 at 4 sites", "In2Zn": "1.75 at 7 sites", "In2Ga": "1.82 at 9 sites", "In3Zn": "1.90 at 3 sites", "InGaZn": "1.91 at 14 sites", "InGa2": "2.17 at 15 sites", "GaZn3": "2.21 at 3 sites", "InGaZn2": "2.21 at 3 sites", "In2GaZn": "2.31 at 5 sites", "Ga2Zn": "2.65 at 11 sites"}}}, "cell's_gap_eV": {"r²SCAN": 1.5, "HSE06": 2.6, "DD-PBE0": 4.14, "HISS": 3.46, "HSE06, relaxed": 2.64}, "lowest_at_charge_+2": [{"site": "O 123 (In3)", "its_metals_in_the_perfect_film_(and_how_many_O_each_has)": "In at 2.02 Å (5 O), In at 2.11 Å (5 O), In at 2.12 Å (5 O)", "film's_change": {"furthest_move": "O by 1.54 Å", "move_over_0.5_Å": "10 O, 5 Zn and 5 In", "bonds_broken": "3 In–O and 4 Zn–O", "bonds_made": "5 In–O, 1 Ga–O and 2 Zn–O"}, "atoms_within_3.5_Å_xyz": "O -1.49 0.93 -0.16; In 0.34 2.00 0.31; In 1.53 -0.69 -1.66; O 1.56 1.33 -1.42; In -2.16 -0.73 -1.27; O -0.44 -1.30 -2.25; O -0.52 1.99 2.32; O -2.44 -2.12 0.26; O 1.84 -2.59 -1.02; In -2.56 1.39 1.86", "formation_energy_eV": {"r²SCAN": 2.43, "HSE06": 2.66, "DD-PBE0": 4.01, "HISS": 3.6, "HSE06, relaxed": 2.69}}, {"site": "O 123 (In3)", "its_metals_in_the_perfect_film_(and_how_many_O_each_has)": "In at 2.02 Å (5 O), In at 2.11 Å (5 O), In at 2.12 Å (5 O)", "film's_change": {"furthest_move": "O by 2.08 Å", "move_over_0.5_Å": "10 O, 4 Zn and 2 In", "bonds_broken": "2 In–O and 7 Zn–O", "bonds_made": "5 In–O, 1 Ga–O and 3 Zn–O"}, "atoms_within_3.5_Å_xyz": "O -1.40 0.90 -0.17; In 0.38 1.98 0.19; In 1.64 -0.79 -1.68; In -2.04 -0.74 -1.28; O 1.68 1.22 -1.43; O -0.34 -1.41 -2.23; O -0.10 2.14 2.32; O -1.80 -0.62 2.55; O -2.55 -2.13 0.15; O 1.89 -2.71 -1.06", "formation_energy_eV": {"r²SCAN": 2.72, "HSE06": 2.91, "DD-PBE0": 4.24, "HISS": 3.8, "HSE06, relaxed": 2.95}}], "lowest_at_charge_0,_from_214_starts": [{"site": "O 123 (In3)", "trapped_electrons": {"of_the_highest_filled_level": "In with 3 O has 29% (and gains 0.79 e), In with 4 O has 13% (and gains 0.33 e)", "closest_of_those_metals": "In–In at 2.81 Å, against 3.22 in the perfect film"}, "film's_change": {"furthest_move": "O by 1.52 Å", "move_over_0.5_Å": "11 O, 2 Zn, 4 In and 1 Ga", "bonds_broken": "5 In–O and 4 Zn–O", "bonds_made": "6 In–O, 2 Ga–O and 2 Zn–O"}, "atoms_within_3.5_Å_xyz": "O -1.52 0.98 -0.13; In 0.54 1.75 -0.36; In 1.49 -0.74 -1.27; In -2.11 -0.71 -1.24; O -0.43 -1.45 -2.16; O -2.43 -2.11 0.29; O 0.95 1.95 -2.47; In -2.38 1.51 1.95; O -0.45 2.23 2.59; O 1.86 -2.76 -0.98", "formation_energy_eV": {"r²SCAN": 2.52, "HSE06": 2.32, "DD-PBE0": 2.48, "HISS": 2.7, "HSE06, relaxed": 2.29}}, {"site": "O 123 (In3)", "trapped_electrons": {"of_the_highest_filled_level": "In with 3 O has 29% (and gains 0.76 e), In with 5 O has 14% (and gains 0.30 e)", "closest_of_those_metals": "In–In at 2.87 Å, against 3.22 in the perfect film"}, "film's_change": {"furthest_move": "O by 1.51 Å", "move_over_0.5_Å": "14 O, 2 Zn and 5 In", "bonds_broken": "4 In–O and 4 Zn–O", "bonds_made": "7 In–O, 1 Ga–O and 2 Zn–O"}, "atoms_within_3.5_Å_xyz": "In 0.42 1.70 0.06; O -1.67 0.88 -0.14; In 1.39 -0.66 -1.24; O -0.47 -1.43 -2.18; In -2.20 -0.79 -1.30; O 0.98 1.94 -2.17; O -0.51 1.99 2.30; O -2.47 -2.15 0.27; O 1.84 -2.70 -1.00; In -2.53 1.37 1.91", "formation_energy_eV": {"r²SCAN": 2.54, "HSE06": 2.37, "DD-PBE0": 2.54, "HISS": 2.78, "HSE06, relaxed": 2.29}, "notes": ["Converging it again in HSE06 moved an atom by 0.7 Å, to another structure, whose energy is the one given."]}], "level_(+2/0)_from_the_conduction_edge_eV": {"r²SCAN": 0.04, "HSE06": -0.17, "DD-PBE0": -0.77, "HISS": -0.45, "HSE06, relaxed": -0.2}, "methods_agree_on_its_sign": false, "notes": ["The defect was undone at 66 minima of charge +2, and gains of up to 0.27 eV were added back at 36 of all 530."], "run_times": ["rough r²SCAN relaxations of a search, in our DFT code, 112 runs (167 atoms): 184 to 1,843 s each on 4 vCPUs (AMD EPYC, Intel Xeon).", "relaxations with a learned potential, and not DFT, 2 runs (167 atoms): 77 to 79 s each on one shared H100.", "anneals by molecular dynamics, and relaxations with a learned potential, and not DFT, 2 runs (167 atoms): 197 to 241 s each on one shared H100.", "r²SCAN single points at the search's sites, with the search for lower states, in our DFT code, 7 runs (167 atoms): 54 to 118 s each on one H100.", "r²SCAN relaxation and single point, in our DFT code, 5 runs (167 to 168 atoms): 241 to 430 s each on 8 vCPUs (AMD EPYC, Intel Xeon).", "single points in HSE06, DD-PBE0, HISS, with the search for lower states, in our DFT code, 9 runs (167 atoms): 43 to 66 s each on one H100.", "HSE06 relaxation and single point, in our DFT code, 4 runs (167 atoms): 26 to 37 s each on one H100.", "single points in HSE06, DD-PBE0, HISS, with the search for lower states, in our DFT code (168 atoms): 40 s on one H200.", "HSE06 relaxation and single point, in our DFT code (168 atoms): 25 s on one H200.", "rough r²SCAN relaxations of a search, in our DFT code (168 atoms): 65 s on 8 vCPUs (AMD EPYC).", "single points in r²SCAN, HSE06, DD-PBE0, HISS, with the search for lower states, in our DFT code (168 atoms): 146 s on one H200.", "single points in HSE06, with the search for lower states, in our DFT code (168 atoms): 39 s on one H200.", "single points in HSE06, DD-PBE0, HISS, with the search for lower states, in our DFT code, 6 runs (167 atoms): 715 to 2,100 s each on 16 vCPUs (AMD EPYC, Intel Xeon).", "the whole cell's rough r²SCAN force constants, by finite differences, in our DFT code, 13 runs (167 atoms): 136 to 176 s each on one H100.", "r²SCAN saddle search and single point, in our DFT code, 11 runs (167 atoms): 231 to 581 s each on 8 vCPUs (AMD EPYC, Intel Xeon).", "HSE06 saddle search and single point, in our DFT code, 5 runs (167 atoms): 1,132 to 6,154 s each on 16 vCPUs (AMD EPYC, Intel Xeon).", "HSE06 saddle search and single point, in our DFT code, 6 runs (167 atoms): 32 to 39 s each on one H100.", "the molecule O₂ in each method, in our DFT code (2 atoms): 75 s on one H200."]}